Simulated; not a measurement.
{"formula": "LaRu2Si2", "space_group": "I4/mmm", "property": "phonon spectrum", "method": {"name": "harmonic phonons by finite displacements in r²SCAN", "program": "The DFT code for the forces and phonopy 4.13 for the interpolation, with our own scripts for the force constants and sums", "known_error": "In our tests on crystals that r²SCAN makes metals without moments, the entropy at 298 K was typically 2% from the measured one and at worst 13% too low (13 crystals), the highest optical frequency at Γ, without any longitudinal shift, typically 4% and at worst 14% (14), and the zone's boundary wasn't tested."}, "notes": ["The force constants are from frozen waves at 10 distinct wavevectors, on a superlattice that is at least 11 Å across.", "The electrons are smeared by 0.15 eV, which weakens any anomaly that comes from the Fermi surface.", "The sums over the modes are given whether or not the crystal survives to each temperature, and leave out anharmonicity, thermal expansion and the electrons' part.", "The k-points can move a metal's low modes far: in our tests a denser mesh raised one by half in one metal, and made a large imaginary one real in another.", "An instability that the Fermi surface causes between the calculated wavevectors could be missed, as could a weak one to a uniform strain.", "The Debye temperature is that of a Debye spectrum with the same mean frequency, and can lie far from the usual one, which rests on the sound waves.", "The dispersion's lines are in the reciprocal axes of the conventional cell, and run from Γ up to the wave that doubles the primitive cell. A point with * is interpolated, which is least sure for the lowest branches, and can make a real mode imaginary.", "Wavevectors q are in the reciprocal axes of the conventional cell."], "values": {"has_imaginary_modes": false, "highest_frequency_cm-1": 396, "optical_frequencies_at_gamma_cm-1": [119, 119, 127, 174, 204, 204, 328, 343, 374, 374, 395, 395], "frequencies_at_zone_boundary_cm-1": {"q = (0, 0, 1)": [92, 92, 93, 93, 114, 121, 177, 195, 195, 324, 331, 385, 385, 386, 386], "q = (1/2, 0, 1/2)": [97, 98, 105, 105, 140, 151, 166, 213, 214, 313, 322, 374, 379, 385, 387], "q = (1/2, 1/2, 0)": [104, 107, 109, 130, 142, 174, 175, 189, 193, 318, 326, 360, 371, 389, 392]}, "dispersion_cm-1": {"(ζ, 0, 0)": {"ζ = 0": [0, 0, 0, 119, 119, 127, 174, 204, 204, 328, 343, 374, 374, 395, 395], "ζ = 1/4*": [62, 71, 97, 121, 121, 126, 177, 195, 218, 312, 335, 376, 380, 389, 392], "ζ = 1/2": [90, 99, 104, 125, 126, 155, 164, 212, 216, 313, 322, 375, 380, 386, 388], "ζ = 3/4*": [80, 97, 106, 119, 123, 144, 173, 185, 214, 319, 323, 379, 383, 387, 391], "ζ = 1": [92, 92, 93, 93, 114, 121, 177, 195, 195, 324, 331, 385, 385, 386, 386]}, "(ζ, ζ, 0)": {"ζ = 0": [0, 0, 0, 119, 119, 127, 174, 204, 204, 328, 343, 374, 374, 395, 395], "ζ = 1/8*": [43, 44, 81, 118, 123, 127, 173, 203, 209, 317, 339, 373, 381, 392, 393], "ζ = 1/4": [81, 83, 110, 117, 118, 156, 173, 198, 213, 308, 331, 369, 384, 388, 390], "ζ = 3/8*": [103, 103, 109, 125, 126, 174, 182, 186, 202, 313, 327, 363, 375, 389, 390], "ζ = 1/2": [104, 107, 109, 130, 142, 174, 175, 189, 193, 318, 326, 360, 371, 389, 392]}, "(0, 0, ζ)": {"ζ = 0": [0, 0, 0, 119, 119, 127, 174, 204, 204, 328, 343, 374, 374, 395, 395], "ζ = 1/4*": [26, 26, 36, 117, 117, 126, 175, 202, 202, 325, 343, 374, 374, 394, 394], "ζ = 1/2": [52, 52, 72, 111, 111, 125, 177, 198, 198, 320, 341, 376, 376, 392, 392], "ζ = 3/4*": [75, 75, 100, 104, 104, 124, 177, 195, 195, 321, 336, 380, 380, 390, 390], "ζ = 1": [92, 92, 93, 93, 114, 121, 177, 195, 195, 324, 331, 385, 385, 386, 386]}}, "density_of_states": {"bin_width_cm-1": 20, "percent_of_modes": [0, 0, 1, 2, 7, 14, 10, 3, 7, 8, 6, 0, 0, 0, 0, 6, 7, 0, 11, 16]}, "mean_frequency_cm-1": 229, "mean_frequency_by_element_cm-1": {"La": 104, "Ru": 189, "Si": 330}, "debye_temperature_of_the_mean_frequency_K": 438, "widest_gap_cm-1": 85, "branch_groups": [{"branches": 9, "range_cm-1": [0, 222], "kinetic_energy_percent": {"Ru": 56, "La": 33, "Si": 10}}, {"branches": 2, "range_cm-1": [307, 343], "kinetic_energy_percent": {"Si": 76, "Ru": 23}}, {"branches": 4, "range_cm-1": [360, 396], "kinetic_energy_percent": {"Si": 88, "Ru": 11}}], "zero_point_energy_meV_per_atom": 42.5, "vibrational_free_energy_meV_per_atom": {"50 K": 42, "100 K": 40, "200 K": 25, "298 K": 1, "600 K": -114, "1000 K": -324}, "vibrational_entropy_J_per_K_mol_atoms": {"50 K": 2.2, "100 K": 8.1, "200 K": 19.3, "298 K": 27.6, "600 K": 44.0, "1000 K": 56.5}, "isochoric_heat_capacity_J_per_K_mol_atoms": {"50 K": 5.2, "100 K": 12.3, "200 K": 19.5, "298 K": 22.1, "600 K": 24.2, "1000 K": 24.7}, "isochoric_specific_heat_at_298_K_J_per_g_K": 0.279, "mean_on_site_force_constant_N_per_m": {"La": 94, "Ru": 250, "Si": 192}, "rms_displacement_along_one_axis_at_298_K_Å": {"La": 0.076, "Ru": 0.061, "Si": 0.071}, "rms_displacement_along_one_axis_at_0_K_Å": {"La": 0.035, "Ru": 0.033, "Si": 0.046}, "rms_displacement_by_axis_at_298_K_Å": {"La": {"c": 0.076, "perpendicular to c": 0.075}, "Ru": {"c": 0.072, "perpendicular to c": 0.055}, "Si": {"c": 0.081, "perpendicular to c": 0.064}}}, "measured": ["Measured: Debye temperature 320 K (polycrystal, calorimetric, low-temperature specific heat)."], "structure": {"cell": {"a": 4.228, "c": 10}, "sites": [["La", "2a", 0, 0, 0], ["Ru", "4d", 0, 0.5, 0.25], ["Si", "4e", 0, 0, 0.3583]], "relaxed_in": "r²SCAN", "starting_structure": "a calculated one from the Materials Project"}, "ground_state": {"method": "r²SCAN", "program": "dft", "energy_above_hull_meV_per_atom": 0, "magnetic_order": "none"}, "notes_on_the_results": {"notes": ["The zone's boundary is listed only where a wave doubles the cell. The softest mode there has 85% of its kinetic energy on Ru and 15% on Si, and moves the atoms mostly perpendicular to c. Ru moves furthest."]}, "run_times": {"this_property": ["r²SCAN single point (5 atoms, 1,152 k-points): 11 s on 4 vCPUs (AMD EPYC).", "r²SCAN single point, 35 runs: from 11 s (5 atoms, 1,152 k-points) to 74 s (20 atoms, 288 k-points) on 16 vCPUs (AMD EPYC), summing to 25 min.", "phonopy, phonon spectrum and thermal properties from given force constants (5 atoms): 2 s on 4 vCPUs (AMD EPYC).", "phonopy, phonon density of states from given force constants (5 atoms): 2 s on 4 vCPUs (AMD EPYC).", "phonopy, phonon dispersion from given force constants (5 atoms): 2 s on 4 vCPUs (AMD EPYC).", "Together these used 6.7 vCPU-hours."]}}